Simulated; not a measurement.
{"formula": "NbZn2", "space_group": "P6_3/mmc", "property": "orbital make-up of the electronic states", "method": {"name": "r²SCAN, with Löwdin's projections of the states", "program": "our DFT code", "known_error": "In our tests on 61 crystals, our DFT code and VASP agreed within 0.05 eV on a centre and 1 point on a share nine times in ten, but another choice of orbitals often changes a share by 10 to 60% of itself, and typically moves a centre by 0.1 eV, or by 0.3 for an early metal's d and 0.7 for a metal's p."}, "notes": ["Our DFT code projects the states on free atoms' orbitals, made orthogonal by Löwdin's method, and our own script averages over energy, so counts and shares are approximate.", "A shell's centre is the mean energy of the middle 80% of its filled states, over all its element's atoms, and its marks are the means around their 10% and 90% points. Its count includes its share of the bonds, so a formally empty shell has one too.", "In our tests against measurement (in arXiv:1505.05245 and arXiv:2007.11150), r²SCAN put the d states of Zn and Cd 1.6 to 3.2 eV too high.", "Energies are from the Fermi level, and states are counted down to −17 eV. A shell may have gaps between its marks, so its centre is a mean and needn't be a level. Weight in a distant band can pull a mark far out, and the centre too.", "Densities of states are of both spins, and are converged to about 5%, except beside narrow peaks and in dips. Those at the Fermi level are averaged over about 0.1 eV, so beside a steep edge they take in its tail.", "The rest of the states lies in shells that aren't named, such as most elements' outer s, or in no orbital, as between the atoms. Most metals' empty p shells aren't projected on, so their neighbours' counts and shares take in part of that weight."], "values": {"filled_shells": {"Nb 4d": {"electrons_per_atom": 4.8, "centre_eV": -1.39, "lower_mark_eV": -5.0, "upper_mark_eV": -0.3}, "Zn 3d": {"electrons_per_atom": 9.9, "centre_eV": -7.32, "lower_mark_eV": -8.0, "upper_mark_eV": -6.7}}, "states_at_the_fermi_level_per_eV_per_atom": 0.28, "mean_states_per_eV_per_atom_in_ranges_from_the_fermi_level": {"−1.5 to 0 eV": 0.88, "−0.3 to 0 eV": 0.65, "0 to 0.3 eV": 0.24, "0 to 1.5 eV": 0.3}, "shares_at_the_fermi_level_percent": {"Nb 4d": 69, "Zn 3d": 2, "the rest": 28}, "states_at_the_fermi_level_per_eV_per_atom_of_its_element": {"Nb 4d": 0.58, "Zn 3d": 0.01}}, "structure": {"cell": {"a": 5.018, "c": 16.219}, "sites": [["Nb", "4e", 0, 0, 0.0909], ["Nb", "4f", "1/3", "2/3", 0.1568], ["Zn", "4f", "1/3", "2/3", 0.6268], ["Zn", "6g", 0.5, 0, 0], ["Zn", "6h", 0.8393, 0.6786, 0.25]], "relaxed_in": "r²SCAN", "starting_structure": "a measured one from the Crystallography Open Database"}, "ground_state": {"method": "r²SCAN", "program": "our DFT code", "energy_above_hull_meV_per_atom": 0, "magnetic_order": "none"}, "notes_on_the_results": {"notes": ["Within 1.5 eV of the Fermi level the density of states, per eV and atom and averaged over about 0.1 eV, is highest (1.30) at −0.45 eV. It stays above half of that from −1.13 to −0.18 eV. Within 1.5 eV of the Fermi level it is lowest (0.22) at +0.10 eV."]}, "run_times": {"this_property": ["Our DFT code, r²SCAN single point with density of states (24 atoms, 192 k-points, 900-point k-mesh for the density of states): 44 s on 16 vCPUs (AMD EPYC)."]}}